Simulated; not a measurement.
{"formula": "Rb2CaNiF6", "space_group": "Fm-3m", "property": "altermagnetism and spin splitting", "method": {"name": "r²SCAN+U (U = 2.4 eV on Ni)", "program": "dft", "known_error": "Its classing of a given order agreed with a second analysis for all 137 antiferromagnets in our tests, so it is as sure as the calculated order and structure."}, "notes": ["These values belong to the calculated collinear order, which may well not be the real one, and another order would have others.", "In the calculated order, spins are opposed in half of the Ni–Ni pairs at 6.01 Å and in all at 8.50 Å. The real crystal's pattern can be another.", "The remaining notes are on the crystal's structure and ground state.", "In our tests on five chlorides and bromides, the gap in r²SCAN with a U was up to 1.5 eV too narrow. We have tested no fluoride, whose gap may be several eV too narrow.", "r²SCAN+U can choose the wrong magnetic order, or give one to a crystal that really has none."], "caution": "The crystal's structure or ground state is in some doubt; see the notes after the results.", "structure": {"cell": {"a": 8.501}, "sites": [["Rb", "8c", 0.25, 0.25, 0.25], ["Ca", "4a", 0, 0, 0], ["Ni", "4b", 0.5, 0.5, 0.5], ["F", "24e", 0.2624, 0, 0]], "relaxed_in": "r²SCAN+U (U = 2.4 eV on Ni)", "starting_structure": "a calculated one from the Alexandria database"}, "values": {"is_altermagnet": false, "largest_spin_moment_within_a_sphere_μB": 1.76}, "ground_state": {"method": "r²SCAN+U", "program": "dft", "energy_above_hull_meV_per_atom": 0, "magnetic_order": "antiferromagnetic", "kind_of_order_is_decided_in_this_method": false}, "notes_on_the_results": {"notes": ["It isn't an altermagnet, since a translation takes one spin's atoms to the other's, which makes the two spins' bands the same at every k-point. None of the orders that were searched is one.", "The remaining notes are on the crystal's structure and ground state.", "The magnetic order is undecided, since the lowest states are too close to rank with confidence.", "The gap depends on the order: in r²SCAN+U and on the same k-points, another state, with a net moment of 2.0 μB per formula unit, has a gap that is 0.10 eV narrower."]}}